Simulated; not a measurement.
{"title": "A matched pair for the selective deposition of Ru: Ru(tmm)(CO)₃, with SiMe₂(NMe₂)₂ as the inhibitor, on Ru(0001) and on HfO₂", "precursor": "Ru(tmm)(CO)₃ [tricarbonyl(trimethylenemethane)ruthenium]", "inhibitor": "SiMe₂(NMe₂)₂ [bis(dimethylamino)dimethylsilane]", "co-reactant": "H₂ [hydrogen]", "series": ["Selective deposition: each precursor, after SiMe₂(NMe₂)₂ [bis(dimethylamino)dimethylsilane], on two surfaces. The first is bare Ru(0001), and the second is amorphous HfO₂ with 6.7 OH per nm²", "Selective deposition: Ru(tmm)(CO)₃ [tricarbonyl(trimethylenemethane)ruthenium], after each inhibitor, on two surfaces. The first is bare Ru(0001), and the second is amorphous HfO₂ with 6.7 OH per nm²", "Selective deposition: Ru(tmm)(CO)₃ [tricarbonyl(trimethylenemethane)ruthenium], after SiMe₂(NMe₂)₂ [bis(dimethylamino)dimethylsilane], on two surfaces. The first is bare Ru(0001), and the second is each member in turn"], "method": "Plane-wave PAW DFT, on periodic slabs. Learned potentials quenched any glass and proposed the poses and paths, and r²SCAN+rVV10 refined the lowest, so it gives the structures, bond lengths and charges. The other functionals' energies are single points on those structures, with hybrids only where the slab has a gap. A lower pose or path may exist, and only a few sorts of first reaction were searched. On a layer those were up to three sorts at what is left of the surface, and one attack on the inhibitor.", "known_errors": "Such calculations failed our test of whether they predict a measured selectivity. A kinetic rule, which we fixed beforehand, turned their energies into a call of growth on one surface, on the other, or with no selectivity. It was right for 22 of 50 published cases (44%), where always saying “no selectivity” is right for 25. Of the 25 selective cases it got 6 and had 3 backwards, and it called 9 of the other 25 selective. Where all the functionals agreed it was right for 19 of 38. On 24 further cases it got 11, as does that same guess. This tests the slabs, the energies and that rule together, and says nothing of any one energy's accuracy. The simpler comparisons of rates that are given here weren't tested themselves, and neither they nor the methods' agreement should be read as a forecast of whether or where a film grows. Each surface is one small, ideal patch, which is taken to stay as it is. A rate is that of the most reactive site that was found, however scarce, so a face with few such sites can seem as reactive as one with many. Steps, grain boundaries, dirt, later reactions, the precursor's decomposition in the gas and the growth of nuclei are left out, so a ratio of first steps' rates isn't a film's selectivity. This method's transition states missed our check against measurements: r²SCAN+rVV10 put 18 of 19, mostly of small molecules on silicon and metals, lower against the gas than experiments do, and was off by 0.38 eV on average (76% of their mean size, or 3.7 decades in a rate at 250 °C), and rev-vdW-DF2 by 0.30 eV (59%). A second check judged r²SCAN+rVV10's mean errors by pass marks that we fixed beforehand. Its measurements are mostly of small molecules, and its desorptions mostly of weakly bound ones, near 200 K. The 55 free-energy barriers to desorption from metals were 22% off, mostly too high, which passes, but is no better than guessing one value for all (rev-vdW-DF2 was 30% off, mostly too low, and misses). Without Au and Ag r²SCAN+rVV10's error is 32%, which would miss. The 31 on bare oxides and graphite were 18% off, which passes (rev-vdW-DF2 was 29% off, and misses). The 20 prefactors of desorption were 1.5 decades off, mostly too high, which only just passes, but is no better than guessing one value for all. The 16 free-energy barriers to a first reaction on metals were 26% off, mostly too low, which misses (rev-vdW-DF2 was 26% off, mostly too low, and misses). The 14 free-energy barriers to a layer's decomposition on metals were 51% off, mostly too high, which misses, and is no better than guessing one value for all (rev-vdW-DF2 was 50% off, and misses). The worst was four times too high, in a perfect layer that left its fragments no free site, and 3 more layers gave no value. The 10 chances that a precursor reacts at a collision were 4.2 decades off, too high in 8, which misses, and is no better than guessing one value for all (rev-vdW-DF2 was 4.0 decades off, too high in 8, and misses). About half of those references are our estimates from the dose that saturates a face, whereas the calculation is for its best site. The 12 chances that H₂ or CH₄ reacts at a collision with a metal were 1.6 decades off, too high in 12, which passes (rev-vdW-DF2 was 1.0 decades off, too high in 10, and passes). The 43 full layers' densities were 27% off, which misses. On metals the outcome was right for 42 of 43 molecules that react on heating, and 18 of 27 that leave whole, which misses. Another 5 of its slowest cases hadn't ended. No rate was checked for a precursor of Mo, Ru or Hf, on a native oxide, or for any precursor on a layer.", "definitions": "Energies are electronic ones, in eV, with no zero-point term. A binding energy, a top and a reaction energy count from the surface and the molecule apart, and are negative where they lie lower. A reaction's top is its highest saddle, or what stands in for one, and its products may lie higher still. Its barrier is that top above the whole molecule's bound state, as it's given. No barrier was searched between that state and the gas or a path's start, so the desorption barrier is taken as the binding's size. A reaction's values are those of the site where its path was followed, and its product may lie lower at another. A table of the fastest reaction's rates takes each method's own fastest at each temperature. But on a layer each reaction's way in from the gas was followed too, and gives the top where it's the harder step. A layer's loss counts from the intact layer, with any co-reactant apart. It's that of one of the better-held molecules, so a weaker one may go sooner, and the last ones later. A method that has no value for it is given r²SCAN+rVV10's in the fates. Those and the uptakes are a freshly dosed layer's, before any co-reactant. A star marks what is bound to the surface, and ·H a molecule or ligand that has taken up a hydrogen.", "rates": {"about": "Rates are by transition-state theory, from each named method's energies on r²SCAN+rVV10's structures, with a value for each temperature. The spread is the range of the methods' logarithms. rev-vdW-DF2 and optB88-vdW are close kin, so their agreement shows little. Gases are ideal, with their translation, rigid rotation, symmetry number and spin. Calculated vibrations are r²SCAN+rVV10's harmonic ones, of the whole molecule and of the surface's light atoms that it engages. A small imaginary one counts as real, and any under 50 cm⁻¹ is raised to that. Estimated vibrations come from a rule of ours, which turns a gas's rigid motions into soft vibrations and is fitted to calculated ones, so their prefactors are only typical ones. On 919 calculated states, most of them outside that fit, it misses the free energy's thermal part by 12% on average (about 13-fold in a rate at 280 °C), and by far more with bulky ligands, so it's shifted to match a like calculated state where there is one. For a bulky precursor that is bonded or reacting on an insulator's layer, that shift instead comes from fits of ours to how tightly its structure is held, made on about 4,000 calculated states. With each face left out in turn, they miss those states' thermal part by 5% on average (about threefold in a rate at 250 °C). They're less sure in the most crowded states, and at a top that is no saddle. On a conductor's layer the same fits are used, and are less sure, since they were made on insulators. They're corrected there by half of their mean miss on the clean face, for that precursor or else for others. Every site is taken to cover 0.2 nm², to match the calculated one, to ignore its neighbours and to trap each molecule that strikes it while it's empty. Desorption follows from that by detailed balance. “At once” marks a constant over kT/h, about 10¹³ s⁻¹, where this theory fails and no spread is given. A reaction's rate is how fast an unreacted site is converted for good, if that were its only reaction. A product can fall back until its by-product leaves, or until a further step uses it up, which is assumed to take a second. Only the time that a site spends unreacted is counted, so a rate can exceed that step's. A layer's group that leaves as a molecule counts as lost only once it's in the gas. An H atom that splits off an arriving molecule on a metal is assumed not to return. The rate includes the wait for a molecule, so it can't exceed the collisions, and methods that all reach that limit may still differ on the barrier. Tunnelling, other conformers and a weakly bound molecule's free gliding are left out, so the spread isn't the whole error. These are single steps on an ideal face, and not rates of growth.", "celsius": [150, 250, 350], "pressures_Pa": {"precursor": 10, "inhibitor": 100, "co-reactant": 100}}, "surfaces": {"Ru(0001)": {"is": "bare Ru(0001)", "work_function_eV": {"r²SCAN+rVV10": 5.15}}, "HfO₂": {"is": "amorphous HfO₂ with 6.7 OH per nm²", "note": "This is one patch of 1.2 nm² of one glass, whose sites differ from each other and from other patches'.", "slab's_band_edges_from_the_vacuum_eV": {"r²SCAN+rVV10": {"highest_filled": -5.69, "lowest_empty": -1.4}, "HSE06-D3(BJ)": {"highest_filled": -6.39, "lowest_empty": -1.07}}}}, "precursor_on_the_clean_surfaces": {"Ru(0001)": {"cell": "1.01 nm², 64 atoms before the gas, 3×3 k-points and 540 eV", "doubts": ["Some of these results are doubtful; see the notes after them."], "whole_molecule": {"held_by": "10 bonds between its C and the face's Ru, 3 bonds between its Ru and the face's Ru and 1 bond between its O and the face's Ru", "shortest_distances_Å": {"its C to the face's Ru": 2.0, "its Ru to the face's Ru": 2.66, "its O to the face's Ru": 2.19}, "its_most_stretched_bond": "Ru–C, by 61%", "bader_charge_of_the_bound_molecule_e": -1.39, "binding_energy_eV": {"r²SCAN+rVV10": -4.17, "rev-vdW-DF2": -3.54, "optB88-vdW": -3.2, "spread": "0.97 eV (23%)"}, "vibrations": "calculated", "desorption": {"log10_prefactor_per_second_at_250_C": 18.9, "log10_rate_constant_per_second": {"r²SCAN+rVV10": [-32.3, -22.5, -15.8], "rev-vdW-DF2": [-24.7, -16.3, -10.7], "optB88-vdW": [-20.7, -13.1, -8.0], "spread": [11.6, 9.4, 7.8]}}}, "fastest_reaction_by_r²SCAN+rVV10_at_250_C": {"equation": "Ru(tmm)(CO)₃ → C₇H₅O₃Ru* + H*, by C–H scission", "doubts": ["Its top is the highest structure on the lowest way through all that DFT's search calculated, and may be no true saddle.", "Some of these results are doubtful; see the notes after them."], "sort": "scission of one of its C–H bonds", "lengths_at_its_top_Å": {"C–H, parting": 1.57}, "bader_charge_of_the_gas's_atoms_at_its_end_e": -1.74, "vibrations": "calculated", "log10_prefactor_per_second_at_250_C": 13.1, "notes_on_the_results": {"doubts": ["An approximate top stands in for its transition state, so its rate is rough."]}}, "other_reactions": [{"equation": "Ru(tmm)(CO)₃ → Ru(tmm)(CO)₂* + CO*", "doubts": ["Some of these results are doubtful; see the notes after them."], "notes_on_the_results": {"doubts": ["At 250 °C its product mostly falls back.", "Its top has no imaginary vibration among the atoms that were moved, so it's very flat, or needs more of the face to move.", "Its reaction energy is that of a lower form of the product, to which no way was calculated."]}}], "notes_on_the_results": {"doubts": ["The bound molecule has a bond far longer than in the gas (Ru–C, by 61%), so it's only loosely called whole. Its binding, and the barriers that count from it, are those of a molecule that has already opened or partly come apart."]}}}, "inhibitor_on_the_clean_surfaces": {"Ru(0001)": {"cell": "1.01 nm², 64 atoms before the gas, 3×3 k-points and 510 eV", "whole_molecule": {"held_by": "2 bonds between its N and the face's Ru", "shortest_distances_Å": {"its N to the face's Ru": 2.3}, "its_most_stretched_bond": "Si–N, by 4%", "bader_charge_of_the_bound_molecule_e": 0.05, "binding_energy_eV": {"r²SCAN+rVV10": -2.08, "rev-vdW-DF2": -1.63, "optB88-vdW": -1.66, "spread": "0.45 eV (22%)"}, "vibrations": "calculated", "desorption": {"log10_prefactor_per_second_at_250_C": 20.5, "log10_rate_constant_per_second": {"r²SCAN+rVV10": [-3.6, 1.0, 4.1], "rev-vdW-DF2": [1.7, 5.3, 7.8], "optB88-vdW": [1.4, 5.0, 7.5], "spread": [5.3, 4.3, 3.7]}}}, "fastest_reaction_by_r²SCAN+rVV10_at_250_C": {"equation": "SiMe₂(NMe₂)₂ → C₆H₁₇N₂Si* + H*, by C–H scission", "doubts": ["Some of these results are doubtful; see the notes after them."], "sort": "scission of one of its C–H bonds", "lengths_at_its_top_Å": {"C–H, parting": 1.42}, "bader_charge_of_the_gas's_atoms_at_its_end_e": -0.55, "reaction_energy_eV": {"r²SCAN+rVV10": -2.75, "rev-vdW-DF2": -2.23, "optB88-vdW": -2.15, "spread": "0.60 eV (22%)"}, "vibrations": "calculated", "log10_prefactor_per_second_at_250_C": 12.3, "notes_on_the_results": {"doubts": ["Its reaction energy is that of a lower form of the product, to which no way was calculated."]}}, "other_reactions": [{"equation": "SiMe₂(NMe₂)₂ → SiMe₂(NMe₂)* + NMe₂*", "r²SCAN+rVV10": {"reaction_energy_eV": -2.41}, "notes_on_the_results": {"doubts": ["At 250 °C its product mostly falls back."]}}]}, "HfO₂": {"cell": "1.19 nm², 105 atoms before the gas, 1×1 k-points and 540 eV", "whole_molecule": {"held_by": "1 bond between its N and the face's Hf", "shortest_distances_Å": {"its N to the face's Hf": 2.64}, "its_most_stretched_bond": "Si–N, by 5%", "bader_charge_of_the_bound_molecule_e": 0.03, "binding_energy_eV": {"r²SCAN+rVV10": -1.23, "rev-vdW-DF2": -0.95, "optB88-vdW": -1.27, "HSE06-D3(BJ)": -1.35, "ωB97M-V": -1.39, "spread": "0.44 eV (36%)"}, "vibrations": "calculated", "desorption": {"log10_prefactor_per_second_at_250_C": 19.9, "log10_rate_constant_per_second": {"r²SCAN+rVV10": [6.8, 9.3, 11.0], "rev-vdW-DF2": [10.1, 12.0, "at once"], "optB88-vdW": [6.4, 9.0, 10.7], "HSE06-D3(BJ)": [5.3, 8.1, 10.0], "ωB97M-V": [5.0, 7.8, 9.7], "spread": [5.1, 4.2, null]}}}, "fastest_reaction_by_r²SCAN+rVV10_at_250_C": {"equation": "O–H* + SiMe₂(NMe₂)₂ → O–SiMe₂(NMe₂)* + HNMe₂", "sort": "exchange of its NMe₂ with the face's O–H", "lengths_at_its_top_Å": {"O–H, parting": 1.02, "H–N, forming": 1.61, "Si–O, forming": 2.42}, "reaction_energy_with_the_by_product_in_the_gas_eV": {"r²SCAN+rVV10": -1.39, "rev-vdW-DF2": -1.27, "optB88-vdW": -1.4, "HSE06-D3(BJ)": -1.47, "ωB97M-V": -1.35, "spread": "0.20 eV (14%)"}, "desorption_barrier_of_the_by_product_eV": {"r²SCAN+rVV10": 0.76, "rev-vdW-DF2": 0.74, "optB88-vdW": 0.87, "HSE06-D3(BJ)": 0.85, "ωB97M-V": 0.75, "spread": "0.13 eV (17%)"}, "vibrations": "calculated", "log10_prefactor_per_second_at_250_C": 11.0}, "other_reactions": [{"equation": "SiMe₂(NMe₂)₂ → SiMe₂(NMe₂)* + NMe₂*", "doubts": ["Some of these results are doubtful; see the notes after them."], "r²SCAN+rVV10": {"reaction_energy_eV": -0.83}, "notes_on_the_results": {"doubts": ["At 250 °C its product mostly falls back.", "Its reaction energy is that of a lower form of the product, to which no way was calculated."]}}]}}, "inhibitor_layers": {"Ru(0001)": {"form": "a layer of SiC₆H₁₇N₂ from SiMe₂(NMe₂)₂, held by C–Ru and N–Ru bonds (SiMe₂(NMe₂)₂ → SiC₆H₁₇N₂* + ½ H₂)", "molecules_in_the_cell": 3, "molecules_per_nm2": 1.9, "height_Å": 5.5, "bonds_to_the_face": {"C–Ru": {"for_each_molecule": 1.7, "mean_Å": 2.22}, "N–Ru": {"for_each_molecule": 1.3, "mean_Å": 2.29}}, "share_of_the_face_hidden_from_above": 0.93, "widest_opening_from_above_Å": 1.3, "widest_opening_with_one_missing_Å": 5.4, "energy_of_adding_the_first_eV": {"r²SCAN+rVV10": -2.2, "rev-vdW-DF2": -1.79, "optB88-vdW": -1.77, "spread": "0.43 eV (20%)"}, "loss_by_heat": {"equation": "C₆H₁₇N₂Si* → CH₂* + C₅H₁₅N₂Si*", "doubts": ["Only the scission of one of each molecule's Si–C bonds was searched. Its other bonds may part far sooner.", "Some of these results are doubtful; see the notes after them."], "reaction_energy_eV": {"r²SCAN+rVV10": -0.59, "rev-vdW-DF2": -0.53, "optB88-vdW": -0.32, "spread": "0.27 eV (46%)"}, "vibrations": "calculated and estimated", "log10_rate_of_crossing_its_top_per_molecule_per_second": {"r²SCAN+rVV10": [10.8, 11.1, 11.4], "rev-vdW-DF2": [10.8, 11.2, 11.4], "optB88-vdW": [8.9, 9.6, 10.1], "spread": [1.9, 1.6, 1.3]}, "notes_on_the_results": {"doubts": ["By r²SCAN+rVV10 at 250 °C its product mostly falls back, so its rate of crossing is an upper limit on its decomposing by this path.", "In C₆H₁₇N₂Si* → CH₂* + C₅H₁₅N₂Si* nothing was followed to the gas. Its products were reached by no joined path, and may still lie far above their lowest places. So the molecule may decompose nearly as fast as it crosses that top.", "Its reaction energy is that of a lower form of the product, to which no way was calculated."]}}, "loss_by_H₂": {"equation": "C₆H₁₇N₂Si* + H₂ → SiMe₂(NMe₂)₂ + H*", "doubts": ["Some of these results are doubtful; see the notes after them."], "reaction_energy_with_the_by_product_in_the_gas_eV": {"r²SCAN+rVV10": 0.63, "rev-vdW-DF2": 0.38, "optB88-vdW": 0.56, "spread": "0.25 eV (40%)"}, "vibrations": "calculated", "log10_rate_per_molecule_per_second": {"r²SCAN+rVV10": [0.7, 1.6, 2.1], "rev-vdW-DF2": [0.1, 0.9, 1.4], "optB88-vdW": [-0.5, 0.5, 1.1], "spread": [1.2, 1.1, 1.0]}, "notes_on_the_results": {"doubts": ["The layer is crowded, in that its weakest molecule gains 1.4 eV less than a lone one in r²SCAN+rVV10. Any one molecule's loss can relieve that, so a fast loss may only thin the layer."]}}}, "HfO₂": {"form": "a layer of SiC₄H₁₂N from SiMe₂(NMe₂)₂, held by Si–O bonds, in place of some of the face's H (SiMe₂(NMe₂)₂ + H* → SiC₄H₁₂N* + C₂H₇N)", "molecules_in_the_cell": 2, "molecules_per_nm2": 1.7, "height_Å": 3.8, "bonds_to_the_face": {"Si–O": {"for_each_molecule": 1.0, "mean_Å": 1.63}}, "hydrogen_bonds": {"the face's O–H to its N": {"for_each_molecule": 1.0, "mean_Å": 1.73}}, "share_of_the_face_hidden_from_above": 0.65, "widest_opening_from_above_Å": 3.9, "widest_opening_with_one_missing_Å": 8.4, "face's_protons_left_in_the_cell": {"O–H": 6}, "energy_of_adding_the_first_eV": {"r²SCAN+rVV10": -1.39, "rev-vdW-DF2": -1.26, "optB88-vdW": -1.4, "HSE06-D3(BJ)": -1.47, "ωB97M-V": -1.35, "spread": "0.21 eV (15%)"}, "loss_by_heat": {"equation": "C₄H₁₂NOSi* + H* → C₄H₁₃NOSi", "note": "In r²SCAN+rVV10 its top is crossed far faster than this, and the rate is set by the escape of what leaves.", "reaction_energy_with_the_by_product_adsorbed_eV": {"r²SCAN+rVV10": 0.96, "rev-vdW-DF2": 1.02, "optB88-vdW": 0.99, "HSE06-D3(BJ)": 0.99, "ωB97M-V": 0.86, "spread": "0.16 eV (17%)"}, "reaction_energy_with_the_by_product_in_the_gas_eV": {"r²SCAN+rVV10": 2.64, "rev-vdW-DF2": 2.44, "optB88-vdW": 2.71, "HSE06-D3(BJ)": 2.67, "ωB97M-V": 2.68, "spread": "0.27 eV (10%)"}, "vibrations": "calculated", "log10_rate_per_molecule_per_second": {"r²SCAN+rVV10": [-11.4, -5.6, -1.7], "rev-vdW-DF2": [-9.0, -3.6, 0.0], "optB88-vdW": [-12.2, -6.2, -2.2], "HSE06-D3(BJ)": [-11.7, -5.9, -1.9], "ωB97M-V": [-11.9, -6.0, -2.0], "spread": [3.2, 2.6, 2.2]}}, "loss_by_H₂": {"equation": "C₄H₁₂NOSi* + H₂ → C₄H₁₃NOSi + H*", "note": "In r²SCAN+rVV10 its top is crossed far faster than this, and the rate is set by the escape of what leaves.", "reaction_energy_with_the_by_product_adsorbed_eV": {"r²SCAN+rVV10": 0.89, "rev-vdW-DF2": 0.96, "optB88-vdW": 0.93, "HSE06-D3(BJ)": 0.76, "ωB97M-V": 0.82, "spread": "0.20 eV (22%)"}, "reaction_energy_with_the_by_product_in_the_gas_eV": {"r²SCAN+rVV10": 2.49, "rev-vdW-DF2": 2.38, "optB88-vdW": 2.64, "HSE06-D3(BJ)": 2.46, "ωB97M-V": 2.4, "spread": "0.26 eV (10%)"}, "vibrations": "calculated", "log10_rate_per_molecule_per_second": {"r²SCAN+rVV10": [-20.5, -14.7, -10.9], "rev-vdW-DF2": [-19.2, -13.7, -10.0], "optB88-vdW": [-22.3, -16.2, -12.1], "HSE06-D3(BJ)": [-20.1, -14.4, -10.6], "ωB97M-V": [-19.3, -13.8, -10.2], "spread": [3.1, 2.5, 2.1]}}}}, "precursor_on_a_full_layer": {"Ru(0001)": {"note": "These take the layer as given, though r²SCAN+rVV10 doesn't show it to stay at 150 or 250 or 350 °C.", "whole_molecule": {"held_by": "no bond or hydrogen bond, going by distances", "shortest_distances_Å": {"its O to an inhibitor's H": 2.48}, "height_of_its_Ru_above_the_undisturbed_layer's_highest_heavy_atom_Å": 1.5, "bader_charge_of_the_bound_molecule_e": -0.04, "binding_energy_eV": {"r²SCAN+rVV10": -0.51, "rev-vdW-DF2": -0.39, "optB88-vdW": -0.63, "spread": "0.24 eV (47%)"}, "vibrations": "estimated", "desorption": {"log10_rate_constant_per_second": {"r²SCAN+rVV10": [12.9, "at once", "at once"], "rev-vdW-DF2": ["at once", "at once", "at once"], "optB88-vdW": [11.4, 12.6, "at once"]}}}, "fastest_reaction_by_r²SCAN+rVV10_at_250_C": {"equation": "Ru(tmm)(CO)₃ → C₇H₅O₃Ru* + H*, by C–H scission", "doubts": ["Some of these results are doubtful; see the notes after them."], "sort": "scission of one of its C–H bonds", "lengths_at_its_top_Å": {"C–H, parting": 1.56}, "reaction_energy_eV": {"r²SCAN+rVV10": -0.39, "rev-vdW-DF2": 0.03, "optB88-vdW": -0.02, "spread": "0.42 eV (108%)"}, "vibrations": "estimated", "log10_prefactor_per_second_at_250_C": 11.5, "notes_on_the_results": {"doubts": ["By r²SCAN+rVV10 at 250 °C its H could return within a second, so its rate holds only if that H is carried off.", "Its saddle wasn't followed down to the reactants and the products.", "The search moved inhibitors by up to 3.2 Å across the face, and the energies include that. No barrier to those moves was calculated, so the layer may block more than this shows."]}}, "other_reactions": [{"equation": "[C₆H₁₇N₂Si]* + Ru(tmm)(CO)₃ → [C₆H₁₇N₂Si]Ru(tmm)(CO)₂* + CO, where the inhibitor's group is in square brackets", "doubts": ["Its by-product was started where a simple model of dispersion holds it well, so it may bind more strongly elsewhere on the surface.", "Some of these results are doubtful; see the notes after them."], "r²SCAN+rVV10": {"reaction_energy_with_the_by_product_in_the_gas_eV": 0.87}, "notes_on_the_results": {"doubts": ["Its saddle wasn't followed down to the reactants and the products."]}}]}, "HfO₂": {"cell": "1.19 nm², with 139 atoms in the slab and its layer, 1×1 k-points and a cutoff of 540 eV", "whole_molecule": {"held_by": "no bond or hydrogen bond, going by distances", "shortest_distances_Å": {"its H to the face's Hf": 3.22}, "height_of_its_Ru_above_the_undisturbed_layer's_highest_heavy_atom_Å": 0.1, "bader_charge_of_the_bound_molecule_e": -0.02, "binding_energy_eV": {"r²SCAN+rVV10": -0.54, "rev-vdW-DF2": -0.39, "optB88-vdW": -0.7, "HSE06-D3(BJ)": -0.61, "ωB97M-V": -0.63, "spread": "0.31 eV (57%)"}, "vibrations": "estimated", "desorption": {"log10_rate_constant_per_second": {"r²SCAN+rVV10": [12.5, "at once", "at once"], "rev-vdW-DF2": ["at once", "at once", "at once"], "optB88-vdW": [10.5, 11.9, 12.8], "HSE06-D3(BJ)": [11.6, 12.7, "at once"], "ωB97M-V": [11.3, 12.5, "at once"]}}}, "fastest_reaction_by_r²SCAN+rVV10_at_250_C": {"equation": "Ru(tmm)(CO)₃ → Ru(tmm)(CO)₂* + CO", "sort": "loss of its CO to the gas", "lengths_at_its_top_Å": {"Ru–C, parting": 3.23, "Ru–O, forming": 3.11}, "reaction_energy_with_the_by_product_in_the_gas_eV": {"r²SCAN+rVV10": 1.53, "rev-vdW-DF2": 1.72, "optB88-vdW": 1.39, "HSE06-D3(BJ)": 1.39, "ωB97M-V": 1.16, "spread": "0.56 eV (37%)"}, "desorption_barrier_of_the_by_product_eV": {"r²SCAN+rVV10": 0.17, "rev-vdW-DF2": 0.07, "optB88-vdW": 0.2, "HSE06-D3(BJ)": 0.08, "ωB97M-V": 0.23, "spread": "0.16 eV (94%)"}, "vibrations": "estimated", "log10_prefactor_per_second_at_250_C": 12.7}, "other_reactions": [{"equation": "O–H* + Ru(tmm)(CO)₃ → O–Ru(CO)₃(tmm·H)*", "r²SCAN+rVV10": {"reaction_energy_eV": 0.98}, "notes_on_the_results": {"doubts": ["At 250 °C its product mostly falls back."]}}, {"equation": "[C₄H₁₂NSi]* + Ru(tmm)(CO)₃ → [C₄H₁₂NSi]Ru(tmm)(CO)₂* + CO, where the inhibitor's group is in square brackets", "doubts": ["Its by-product was started where a simple model of dispersion holds it well, so it may bind more strongly elsewhere on the surface.", "Some of these results are doubtful; see the notes after them."], "r²SCAN+rVV10": {"reaction_energy_with_the_by_product_in_the_gas_eV": 1.12}, "notes_on_the_results": {"doubts": ["Its saddle wasn't followed down to the reactants and the products."]}}]}}, "precursor_on_a_layer_with_one_molecule_missing": {"Ru(0001)": {"note": "These take the layer as given, though r²SCAN+rVV10 doesn't show it to stay at 150 or 250 or 350 °C.", "not_searched": ["No further reaction was searched, since in the learned potential the precursor reacts freely with the face itself."], "whole_molecule": {"held_by": "bonding of its C to the face's Ru, bonding of its O to the face's Ru and bonding of its Ru to the face's Ru", "shortest_distances_Å": {"its C to the face's Ru": 2.04}, "height_of_its_Ru_above_the_undisturbed_layer's_highest_heavy_atom_Å": -2.4, "bader_charge_of_the_bound_molecule_e": -1.74, "binding_energy_eV": {"r²SCAN+rVV10": -3.38, "rev-vdW-DF2": -2.74, "optB88-vdW": -2.5, "spread": "0.88 eV (26%)"}, "vibrations": "estimated", "desorption": {"log10_prefactor_per_second_at_250_C": 19.5, "log10_rate_constant_per_second": {"r²SCAN+rVV10": [-20.5, -12.8, -7.7], "rev-vdW-DF2": [-13.0, -6.7, -2.5], "optB88-vdW": [-10.0, -4.3, -0.5], "spread": [10.5, 8.5, 7.2]}}}}, "HfO₂": {"cell": "1.19 nm², with 122 atoms in the slab and its layer, 1×1 k-points and a cutoff of 540 eV", "whole_molecule": {"held_by": "bonding of its O to the face's Hf", "shortest_distances_Å": {"its O to the face's Hf": 2.67}, "height_of_its_Ru_above_the_undisturbed_layer's_highest_heavy_atom_Å": -1.5, "bader_charge_of_the_bound_molecule_e": -0.02, "binding_energy_eV": {"r²SCAN+rVV10": -0.92, "rev-vdW-DF2": -0.75, "optB88-vdW": -1.05, "HSE06-D3(BJ)": -1.06, "ωB97M-V": -0.97, "spread": "0.31 eV (34%)"}, "vibrations": "estimated", "desorption": {"log10_prefactor_per_second_at_250_C": 17.1, "log10_rate_constant_per_second": {"r²SCAN+rVV10": [7.2, 9.1, 10.4], "rev-vdW-DF2": [9.3, 10.8, 11.8], "optB88-vdW": [5.8, 7.9, 9.4], "HSE06-D3(BJ)": [5.6, 7.8, 9.3], "ωB97M-V": [6.7, 8.7, 10.0], "spread": [3.7, 3.0, 2.5]}}}, "fastest_reaction_by_r²SCAN+rVV10_at_250_C": {"equation": "Ru(tmm)(CO)₃ → Ru(tmm)(CO)₂* + CO", "sort": "loss of its CO to the gas", "lengths_at_its_top_Å": {"Ru–C, parting": 2.91, "Ru–O, forming": 2.3}, "reaction_energy_with_the_by_product_in_the_gas_eV": {"r²SCAN+rVV10": 0.44, "rev-vdW-DF2": 0.66, "optB88-vdW": 0.33, "HSE06-D3(BJ)": 0.28, "ωB97M-V": 0.15, "spread": "0.51 eV (116%)"}, "desorption_barrier_of_the_by_product_eV": {"r²SCAN+rVV10": 0.51, "rev-vdW-DF2": 0.43, "optB88-vdW": 0.52, "HSE06-D3(BJ)": 0.44, "ωB97M-V": 0.47, "spread": "0.09 eV (18%)"}, "vibrations": "calculated and estimated", "log10_prefactor_per_second_at_250_C": 13.1}, "other_reactions": [{"equation": "O–H* + Ru(tmm)(CO)₃ → O–Ru(CO)₃(tmm·H)*", "doubts": ["Some of these results are doubtful; see the notes after them."], "notes_on_the_results": {"doubts": ["At 250 °C its product mostly falls back.", "Other bonds changed too, or an inhibitor was pushed up, and the energies include that."]}}, {"equation": "[C₄H₁₂NSi]* + Ru(tmm)(CO)₃ → [C₄H₁₂NSi]Ru(tmm)(CO)₂* + CO, where the inhibitor's group is in square brackets", "doubts": ["Some of these results are doubtful; see the notes after them."], "r²SCAN+rVV10": {"reaction_energy_with_the_by_product_in_the_gas_eV": 1.05}, "notes_on_the_results": {"doubts": ["Its saddle wasn't followed down to the reactants and the products."]}}]}}, "comparison": {"about": "These are calculated steps on ideal slabs, and no forecast of whether or where a film grows, even where the methods agree. A rule that we built on such steps called 22 of 50 published cases of selective deposition rightly (44%), where always saying “no selectivity” gets 25. What follows comes from the same states as the rates above. The precursor's uptake is how often an empty site gains it for at least a second. Where the bound molecule stays that long, every collision is assumed to count, less any that a calculated saddle before that state turns back. Otherwise it's the collisions times the chance of its likeliest reaction that leaves its central atom there. It has a range where a product can fall back or carry that atom off, or where the whole molecule, if it ignored its neighbours, would fill most sites but leaves within a second, as the further step that uses that state up takes a second or no time. Where r²SCAN+rVV10 has a by-product leave within that second, its calculated exit is the further step, and gives no range. By our own criterion the inhibitor stays where a lone molecule takes the layer's form within 100 s at 100 Pa, and then can't return to the gas within a second. A form that loses an H to a metal, or an acidic one to a bare metallic nitride's N or a metal's adsorbed O (whose hop to the metal is assumed), stays instead unless it's over 0.2 eV uphill in free energy, with that H adsorbed or gone as H₂ at 0.1 Pa, and always where we lack the H's energy. The layer is then taken to be complete, unless heat removes one of its molecules, or takes one over the top of a scission on a metal (other than a β hydrogen's), within a second, which may only thin it, and the precursor then has no rate. Nor has it where a form that wouldn't last crosses such a top, or loses one of two fragments other than H, sooner than it returns to the gas. Otherwise, where no form stays the surface is taken to be clean, though a few molecules may still break there, and where only another form does, whose layer wasn't calculated, the precursor has no rate. A layer is full by our own cut-off on what a further molecule gains, and a missing molecule's site is as it was before the inhibitor came. Further bonds, cross-links and reactions of a molecule's leftover ligands are left out, and only a few sorts of loss were searched. A form that has given off a by-product is assumed not to return, though on a hydroxylated oxide it might, by taking a neighbouring OH's proton.", "the_inhibitor's_fate": {"Ru(0001)": {"note": "These leave out a possible way of decomposing, which wasn't searched.", "r²SCAN+rVV10": ["thins or decomposes", "thins or decomposes", "thins or decomposes"], "rev-vdW-DF2": ["thins or decomposes", "thins or decomposes", "thins or decomposes"], "optB88-vdW": ["thins or decomposes", "thins or decomposes", "thins or decomposes"]}, "HfO₂": {"r²SCAN+rVV10": ["stays", "stays", "stays"], "rev-vdW-DF2": ["stays", "stays", "stays"], "optB88-vdW": ["stays", "stays", "stays"], "HSE06-D3(BJ)": ["stays", "stays", "stays"], "ωB97M-V": ["stays", "stays", "stays"]}}, "log10_of_the_precursor's_uptake_on_Ru(0001)_over_that_on_HfO₂": {"without the inhibitor": {"r²SCAN+rVV10": ["10.0 to 11.7", "9.2 to 12.1", "8.6 to 10.8"], "rev-vdW-DF2": ["12.8 to 15.3", "11.4 to 13.8", "10.5 to 12.3"], "optB88-vdW": ["9.5 to 11.4", "8.8 to 10.8", "8.3 to 9.8"], "spread": [3.9, 3.0, 2.5]}}, "at_250_C": {"the inhibitor": "By r²SCAN+rVV10, on Ru(0001) the inhibitor thins or decomposes, and on HfO₂ it stays. On Ru(0001) heat breaks up a better-held molecule of the layer in very roughly 10^-11 s (C₆H₁₇N₂Si* → CH₂* + C₅H₁₅N₂Si*, -0.6 eV), though its fragments may rejoin. What that leaves can differ from the calculated gap. On Ru(0001) H₂ removes a better-held molecule of the layer in about 10^-2 s (C₆H₁₇N₂Si* + H₂ → SiMe₂(NMe₂)₂ + H*, +0.6 eV), which may only thin it, as it's crowded. What that leaves can differ from the calculated gap. On HfO₂ one more molecule would still lower the free energy, by about 0.7 eV, so a real layer may be denser, and may block better. On HfO₂ each of its molecules keeps a reactive group on its Si, whose further reactions are left out.", "without the inhibitor": "By r²SCAN+rVV10, on Ru(0001) the precursor binds by 4.2 eV and stays, and is assumed to be taken up at every collision, which is an upper limit, as any barrier on its way in is left out. On Ru(0001) its bound state already has a bond far longer than in the gas, and so is partly reacted. On HfO₂ the precursor is taken up by reacting (Ru(tmm)(CO)₃ → Ru(tmm)(CO)₂* + CO), at about 10^-8 s⁻¹, or at about 10^-5 s⁻¹ if the product of another path (O–H* + Ru(tmm)(CO)₃ → O–Ru(CO)₃(tmm·H)*), which can fall back, is used up at once. Its calculated uptake is at least tenfold faster on Ru(0001) by all 3 methods."}}, "run_times": {"about": "Measured hours of all the calculations that this pair draws on, most of which other records share. A card is a GPU.", "programs": ["dft", "dft", "PET-MAD-S 1.6.0", "simple-dftd3 1.7"], "r²SCAN+rVV10": {"core_hours": 1956.65}, "rev-vdW-DF2": {"core_hours": 231.26}, "optB88-vdW": {"core_hours": 239.34}, "HSE06-D3(BJ)": {"core_hours": 21.82, "card_hours": 0.4}, "ωB97M-V": {"core_hours": 113.41, "card_hours": 0.81}, "searches, and other runs": {"core_hours": 769.65, "card_hours": 0.36}}}